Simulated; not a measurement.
{"formula": "Hf8Bi", "space_group": "I4/mmm", "property": "plasma frequency and Fermi velocity", "method": {"name": "r²SCAN", "program": "The DFT code and BoltzTraP2 26.3.1", "known_error": "In our tests on 28 metals, its plasma frequencies missed the measured ones by 13% in the median and were mostly too high, most of all in the magnets Fe and FeSn, at 1.7 and 2.6 times the measured."}, "notes": ["BoltzTraP2 interpolated the bands from 692 irreducible k-points. The sums over the Fermi surface are at 300 K, without spin–orbit coupling. The plasma frequency is Drude's, unscreened. All electrons are taken to have one mean free path λ, which isn't calculated. Correlations that make electrons heavier are left out."], "structure": {"cell": {"a": 9.806, "c": 4.231}, "sites": [["Hf", "8h", 0.3269, 0.3269, 0], ["Hf", "8i", 0.3389, 0, 0], ["Bi", "2a", 0, 0, 0]], "relaxed_in": "r²SCAN", "starting_structure": "a calculated one from the Alexandria database"}, "values": {"plasma_frequency_eV": 2.84, "rms_fermi_velocity_1e5_m_per_s": 3.01, "resistivity_times_mean_free_path_1e-16_ohm_m2": 19.8, "lowest_plasma_frequency_eV": 2.73, "highest_plasma_frequency_eV": 2.9, "resistivity_times_mean_free_path_along_best_axis_1e-16_ohm_m2": 19.1, "resistivity_times_mean_free_path_along_worst_axis_1e-16_ohm_m2": 20.2}, "ground_state": {"method": "r²SCAN", "program": "dft", "energy_above_hull_meV_per_atom": 22, "magnetic_order": "none"}, "notes_on_the_results": {"notes": ["The plasma frequency is 2.90 eV in the ab plane and 2.73 along c, with a root mean square of 2.84. On their own k-mesh, these sums have 0.77 states per eV and atom at the Fermi level.", "The resistivity times λ is 20.2 × 10⁻¹⁶ Ω m² in the ab plane and 19.1 along c, with a harmonic mean of 19.8."]}, "run_times": {"this_property": ["r²SCAN single point with band energies (9 atoms, 320 k-points, bands at 48 k-points): 26 s on 4 vCPUs (AMD EPYC).", "r²SCAN single point with band energies, 6 runs (9 atoms, 320 k-points): from 12 s (bands at 110 k-points) to 30 s (bands at 320 k-points) on 16 vCPUs (AMD EPYC), summing to 2.4 min.", "BoltzTraP2, band interpolation and Boltzmann transport, 4 runs (9 atoms): from 3 s (6 bands, 110 irreducible k-points) to 6 s (7 bands, 692 irreducible k-points) on 4 vCPUs (AMD EPYC), summing to 17 s.", "Together these used 41 vCPU-minutes."]}}